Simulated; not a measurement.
{"formula": "Sr5V3O12F", "space_group": "P6_3/m", "property": "lattice thermal conductivity", "of": {"temperature_K": 600}, "method": {"name": "the phonons' Boltzmann equation with three-phonon, four-phonon and isotope scattering, and wave-like tunnelling between branches, on forces from r²SCAN", "program": "The DFT code, phono3py 4.13 and FourPhonon 1.3, with our own scripts for the force constants", "known_error": "In our tests near 300 K, some in PBEsol, crystals that were too anharmonic for this method or had imaginary modes came out at 0.3 to 4 times the measured value."}, "notes": ["The crystal is taken as perfectly ordered, and any mixing of its elements on one kind of site, as in a solid solution, would usually lower the conductivity, and greatly if their masses differ widely.", "An element's sites are numbered in the order in which the structure lists them.", "Wavevectors q are in the reciprocal axes of the conventional cell.", "The remaining notes are on the crystal's structure and ground state.", "In our tests on thirteen oxides of pentavalent V, the gap in r²SCAN was from 13% narrower than the measured one to 30% wider, and more often wider."], "caution": "Some of these results are doubtful; see the notes after them.", "structure": {"cell": {"a": 10.008, "c": 7.43}, "sites": [["Sr", "4f", "1/3", "2/3", 0.0011], ["Sr", "6h", 0.0097, 0.2494, 0.25], ["V", "6h", 0.3991, 0.3678, 0.25], ["O", "6h", 0.1656, 0.6825, 0.25], ["O", "6h", 0.5297, 0.1268, 0.25], ["O", "12i", 0.0918, 0.3411, 0.5675], ["F", "2a", 0, 0, 0.25]], "relaxed_in": "r²SCAN", "starting_structure": "a calculated one from the Materials Project"}, "values": {"conductivity_W_per_m_K": null}, "ground_state": {"method": "r²SCAN", "program": "dft", "energy_above_hull_meV_per_atom": 0, "magnetic_order": "none"}, "notes_on_the_results": {"notes": ["The conductivity isn't settled, since at 600 K the calculated widths of its phonons are on average 18.0% of their frequencies, counting none as over 100%, and we trust this perturbation theory only up to 8%. Without four-phonon scattering, whose calculated rates are unsure once they are so high, the mean width would be 8.9%. The fitted force constants give no imaginary phonon.", "The solution itself came to 0.78 W/(m K), as a mean over directions. That and the figures below may be far off, and count as no values. In our tests, crystals that were too anharmonic mostly came out at 0.4 to 0.9 times their measured conductivities, but CuI at 4 times. The force constants were fitted to the forces in 34 randomly displaced supercells, with Born charges found by perturbation theory with r²SCAN.", "The conductivity is the same in every direction, to within 0.1%.", "The heat capacity is 2.49 MJ/(m³ K). In displacements as large as classical thermal motion's, the cubic forces are 22% of the harmonic ones. The strongest bonds set that figure, which says little of a loosely held atom. Over all the modes, most of which carry little heat, the phonons' widths are on average 18.0% of their frequencies, and would be 8.9% without four-phonon scattering. Four-phonon collisions make 39% of the scattering of those that carry the heat.", "Half of the heat is carried by phonons below 51 cm⁻¹, and nine tenths below 352, in a spectrum that reaches 913 and whose widest gap runs from 441 to 802. Half is carried by free paths of over 2.3 nm, in modes that hold 0.29% of the heat capacity. Half is carried by phonons that are faster than 2.6 km/s, and half by those that live longer than 0.87 ps. These medians follow whichever modes still carry the heat, so more scattering can raise them.", "By frequency, in steps of 50 cm⁻¹ from zero, the shares of the heat are 50, 23, 10, 4, 2, 2, 0, 3 and 2%, with 5% above 450. By branch, counted from the lowest at each wavevector, the first 6 carry 5, 29, 2, 1, 25 and 0%, and the other 120 together 37%.", "These are the 8 modes with the largest shares of the heat on this mesh of 125 wavevectors, each with its number of equivalent wavevectors, its frequency, speed and lifetime, and their joint share: branch 2 at q = (1/5, 0, 0), ×6, 22 cm⁻¹, 2.8 km/s, 8.3 ps, 16.7%; branch 5 at q = (1/5, 0, 0), ×6, 40 cm⁻¹, 5.1 km/s, 2.2 ps, 14.6%; branch 5 at q = (0, 0, 1/5), ×2, 53 cm⁻¹, 5.6 km/s, 2.4 ps, 8.5%; branch 2 at q = (1/5, 0, 1/5), ×12, 35 cm⁻¹, 2.8 km/s, 0.99 ps, 4.0%; branch 2 at q = (1/5, 1/5, 0), ×6, 38 cm⁻¹, 2.7 km/s, 1.7 ps, 2.5%; branch 2 at q = (2/5, 0, 0), ×6, 43 cm⁻¹, 2.4 km/s, 2.1 ps, 2.3%; branch 1 at q = (1/5, 0, 1/5), ×12, 32 cm⁻¹, 2.6 km/s, 0.47 ps, 1.6%; branch 14 at q = (2/5, 0, 1/5), ×12, 90 cm⁻¹, 3.0 km/s, 0.39 ps, 1.3%. The modes nearest Γ also stand for the longer waves that the mesh misses, so their shares, and those of the lowest frequencies, depend on the mesh. The four-phonon rates are sampled at random, so the lifetime and share of a mode that is scattered mostly that way can be far off.", "It would be 23% higher without four-phonon scattering, the same with one isotope of each element, and the same by relaxation times, which treat every collision as resisting the flow. Tunnelling between modes gives 75% of it, or 0.58 W/(m K), which is left out of the shares of the heat above. Our own correction for the longest sound waves, which phono3py's mesh samples poorly, gives 5% of the conductivity. In grains of 100 nm, whose walls scatter every phonon, it is 0.77 W/(m K), or 99% as much. Of the heat in those grains, tunnelling aside, half is carried below 52 cm⁻¹ and nine tenths below 369, and the lowest three branches carry 35%. Tunnelling isn't calculated again for the mean values without four-phonon scattering, with one isotope of each element and in grains, but is held at 0.58 W/(m K).", "By the fitted force constants, the lowest optical mode at Γ is 30 cm⁻¹, with 47% of its kinetic energy on Sr (41% on Sr1) and 45% on O (30% on O3); and the lowest mode of the waves that double the cell, at M, is 35 cm⁻¹, with 43% of its kinetic energy on O (34% on O3), 35% on Sr (22% on Sr1 and 13% on Sr2) and 17% on F. Under 40 cm⁻¹ the fit can be off by tens of cm⁻¹, and can hide a weak instability.", "At 600 K its phonons are strongly damped. Heat then also shifts their frequencies, which is left out, and can change the value by a third or more. The widths and the four-phonon share may be too high, and the conductivity too low, since the crystal has stiff bonds, with phonons up to 913 cm⁻¹, and where such bonds swing, as in a molecular ion, this method can overstate four-phonon scattering.", "A separate calculation of its harmonic spectrum, by frozen waves, found no imaginary mode at its own wavevectors."]}, "run_times": {"this_property": ["Drawing of randomly displaced supercells: 2 s on 4 vCPUs (AMD EPYC).", "r²SCAN single point, 38 runs: from 14 s (126 atoms, 2 k-points) to 43 s (210 atoms, 2 k-points) on 16 vCPUs (AMD EPYC), summing to 16 min.", "r²SCAN DFPT permittivity and Born charges with their ground state (42 atoms, 3×3×3 k-mesh, further k-points of its own for the field's response): 39 s on 16 vCPUs (AMD EPYC).", "phono3py and FourPhonon, phonon Boltzmann transport with three-phonon scattering and randomly sampled four-phonon processes, after a fit of force constants to given forces (42 atoms, 125 three-phonon q-points): 4.9 min on 16 vCPUs (Intel Xeon).", "Together these used 5.8 vCPU-hours."]}}